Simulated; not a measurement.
{"formula": "Ca2AgGe2Si", "space_group": "Fmmm", "property": "relaxed structure and formation energy", "method": {"name": "r²SCAN", "program": "dft", "known_error": "On alloys and other crystals with few anions or none in our tests, it missed measured formation enthalpies by 0.05 eV per atom and volumes by 1.5% on average. Its competing phases and elements may have used any of our builds. Put on one zero, their energies agreed within 0.13 meV per atom in nine of ten, but about one magnetic run in fifty ended in another state."}, "notes": ["The hull is built from a list of measured and predicted phases of these elements, in the same method. Most of those were relaxed by a learned potential and then loosely by DFT, which in a few left the potential's cell as it was.", "In our tests the cohesive energies of 22 transition metals missed by 0.4 eV per atom on average, and a compound carries its elements' errors in proportion.", "The states at the Fermi level are averaged over about 0.1 eV.", "A label such as Ca1 counts that element's sites, in the structure's order.", "The formation energy is relative to fcc Ca, fcc Ag, diamond Ge and diamond Si.", "Our list of phases has no other structure of this formula, so none was compared."], "values": {"formation_energy_eV_per_atom": -0.533, "energy_above_hull_meV_per_atom": 3, "cohesive_energy_eV_per_atom": 3.78, "band_gap_eV": 0.0, "states_at_fermi_level_per_eV_per_atom": 0.15, "unenhanced_sommerfeld_coefficient_mJ_per_K2_per_mol_of_atoms": 0.36, "density_g_per_cm3": 4.48, "volume_Å3_per_atom": 22.31, "magnetic_order": "none", "dimensions_of_bonding": 3, "is_polar": false, "nearest_neighbours_Å": {"Ge–Si": 2.38, "Ag–Si": 2.43, "Ca–Si": 3.21, "Ca–Ag": 3.24}, "neighbours": {"Ca1": "4 Ag at 3.24 Å, 4 Ge at 3.27 Å and 4 Si at 3.28 Å", "Ca2": "2 Si at 3.21 Å, 8 Ge (4 at 3.22 and 4 at 3.30 Å) and 2 Ag at 3.32 Å", "Ag": "1 Si at 2.43 Å, 2 Ge at 2.51 Å and 6 Ca (4 at 3.24 and 2 at 3.32 Å)", "Ge": "1 Si at 2.38 Å, 1 Ge at 2.43 Å, 1 Ag at 2.51 Å and 6 Ca (2 at 3.22, 2 at 3.27 and 2 at 3.30 Å)", "Si": "2 Ge at 2.38 Å, 1 Ag at 2.43 Å and 6 Ca (2 at 3.21 and 4 at 3.28 Å)"}, "lowest_mixture_of_other_formulas": [{"formula": "CaGe2", "space_group": "R-3m", "share_of_atoms": 0.333, "formation_energy_eV_per_atom": -0.56, "structure_is_from": "the Materials Project"}, {"formula": "CaAgGe", "space_group": "Pnma", "share_of_atoms": 0.333, "formation_energy_eV_per_atom": -0.531, "structure_is_from": "the Materials Project"}, {"formula": "Ca2AgSi3", "space_group": "Fmmm", "share_of_atoms": 0.333, "formation_energy_eV_per_atom": -0.516, "structure_is_from": "the Materials Project"}], "energy_above_that_mixture_meV_per_atom": 3}, "structure": {"cell": {"a": 8.443, "b": 8.658, "c": 14.649}, "sites": [["Ca", "8f", 0.25, 0.25, 0.25], ["Ca", "8h", 0, 0.2478, 0], ["Ag", "8i", 0, 0, 0.3293], ["Ge", "16n", 0.2552, 0, 0.417], ["Si", "8i", 0, 0, 0.1633]], "relaxed_in": "r²SCAN", "before_relaxation": {"source": "a guess, made by putting other elements into a known structure and scaling its cell", "space_group": "Fmmm", "cell": {"a": 8.277, "b": 9.161, "c": 14.355}, "sites": [["Ca", "8f", 0.25, 0.25, 0.25], ["Ca", "8h", 0, 0.2429, 0], ["Ag", "8i", 0, 0, 0.3302], ["Ge", "16n", 0.2467, 0, 0.4138], ["Si", "8i", 0, 0, 0.1701]]}}, "notes_on_the_results": {"notes": ["DFT reaches this structure both by itself and after a learned potential has taken the relaxation's first steps. No distortion of lower symmetry was looked for, except any that an order of spins or orbitals brings, so the crystal may be unstable against one.", "No moments survive from a start with parallel spins.", "Its electrons could fill whole bands, but these overlap the next by at least 1.14 eV."]}, "run_times": {"relaxation_and_ground_state": ["The learned potential PET-MAD, first guess at the structure, which DFT may not use (12 atoms): 9 s on 4 vCPUs (AMD EPYC).", "r²SCAN single point, 4 runs (12 atoms): from 10 s (32 k-points, spin-polarised) to 34 s (128 k-points, spin-polarised, light settings) on 4 vCPUs (Intel Xeon), summing to 79 s.", "r²SCAN single point (12 atoms, 360 k-points): 17 s on 16 vCPUs (Intel Xeon).", "r²SCAN relaxation, 2 runs (12 atoms): 5 s (75 k-points, 5 steps) and 14 s (147 k-points, 7 steps) on 16 vCPUs (Intel Xeon).", "r²SCAN single point with band energies (12 atoms, 192 k-points, bands at 160 k-points): 15 s on 16 vCPUs (Intel Xeon).", "Together these used 19 vCPU-minutes."]}}